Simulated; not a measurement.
{"formula": "ScSeS", "space_group": "C2/m", "property": "effective masses", "method": {"name": "r²SCAN without spin–orbit coupling or phonons, as the bare bands' conductivity masses, averaged over each edge's carriers at 300 K", "program": "The DFT code and BoltzTraP2 26.3.1"}, "notes": ["A carrier's mass is the harmonic mean over directions.", "The distance to the next band is the least at one k-point, among the states within 0.1 eV of the edge.", "Coordinates of k are in the reciprocal axes of the conventional cell."], "caution": "Some of these results are doubtful; see the notes after them.", "values": {"electron_mass_mₑ": 0.56, "electron_masses_by_direction_mₑ": {"at 20° from the normal to the ab plane": 0.34, "along b": 0.66, "at 20° from a": 1.1}, "electron_density_of_states_mass_mₑ": 0.97, "effective_density_of_conduction_states_at_300_K_per_cm3": 2.4e+19, "conduction_bottom_at": "near k = (0, 0.32, 0)", "distance_to_the_next_conduction_band_eV": 0.75, "hole_mass_mₑ": 0.52, "hole_masses_by_direction_mₑ": {"along b": 0.29, "at 22° from the normal to the ab plane": 0.54, "at 3° from [10−1]": 2.3}, "hole_density_of_states_mass_mₑ": 0.74, "effective_density_of_valence_states_at_300_K_per_cm3": 1.6e+19, "valence_top_at": "zone-boundary point k = (1, 0, 0)", "distance_to_the_next_valence_band_eV": 0.78}, "structure": {"cell": {"a": 13.991, "b": 3.818, "c": 5.153, "beta": 98.12}, "sites": [["Sc", "4i", 0.1779, 0, 0.222], ["Se", "4i", 0.4622, 0, 0.7792], ["S", "4i", 0.1944, 0, 0.729]], "relaxed_in": "r²SCAN", "starting_structure": "a calculated one from the Alexandria database"}, "ground_state": {"method": "r²SCAN", "program": "dft", "energy_above_hull_meV_per_atom": 63, "magnetic_order": "none"}, "notes_on_the_results": {"notes": ["The gap of these bands, 0.36 eV, is well under HSE06's with spin–orbit coupling, 0.89, so a light band's mass is probably too light.", "The remaining notes are on the crystal's structure and ground state.", "In r²SCAN, a gap as narrow as this crystal's is often half the real one, or less."], "on_the_method": {"known_error": "These bands' gap is far from HSE06's, which our tests don't cover, and a light band's mass can then be off by a factor of two or more."}}, "run_times": {"this_property": ["r²SCAN single point with band energies, 2 runs (6 atoms, 196 k-points): 7 s (bands at 1 k-point) and 14 s (bands at 113 k-points) on 4 vCPUs (AMD EPYC).", "r²SCAN single point with band energies, 4 runs (6 atoms, 196 k-points): from 7 s (bands at 290 k-points) to 16 s (bands at 320 k-points) on 16 vCPUs (AMD EPYC), summing to 44 s.", "BoltzTraP2, band interpolation and Boltzmann transport (6 atoms, 3 bands, 620 irreducible k-points): 9 s on 4 vCPUs (AMD EPYC).", "Together these used 14 vCPU-minutes."]}}